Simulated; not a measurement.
{"series": "Knocking atoms off bare amorphous InGaZnO₄, then modified (added HF: 9 in the cell, or 7.7 per nm²), along the normal", "what_changes": "the kicked atoms", "about": "These values are gathered from the members' own records, and the series may have further members that aren't given here. A pair of members is compared in the methods that have both. The methods disagree on it if two put it in opposite orders, each by more than any stated margin, and it's otherwise too close to tell if one is within that margin. Signs are counted likewise. A percentage is null where the mean size is within the margin. Agreement between methods doesn't show that they're right.", "quantities": [{"quantity": "the least kick that takes it off, in eV", "methods_and_checks": ["Molecular dynamics in r²SCAN in VASP, on few k-points, with each threshold found to within 3%. Where surfaces are compared, each has one site, chosen for its few bonds to the host, and beside a foreign atom if any is. It needn't be the easiest site. A group's atoms all get the same velocity, and the threshold for a recoil of just one of them could be quite different. A sample was searched again in other functionals. Three thresholds in r²SCAN were checked against electron-beam damage. A threshold's largest part is the energy to free an atom, which was checked by 24 elements' cohesive energies, without zero-point or spin–orbit terms. In r²SCAN those are a mean of 0.36 eV (6%) off, and the differences between elements 0.51 eV (25%), of which 94% have the right sign. The three thresholds meet the marks that were set beforehand, and those differences miss theirs, of 20%. Neither check has a surface of this sort, so it's unchecked."], "members": [{"member": "GaF from atom 91, with 4 bonds to F and O", "note": "GaF₃(OH) leaves. Its own record lists doubts.", "r²SCAN": 10.9}, {"member": "H₂O from atom 82, with 1 bond to Zn", "note": "Its own record lists doubts.", "r²SCAN": 1.7}, {"member": "InF from atom 71, with 5 bonds to F and O", "note": "InF₂(OH) leaves. Its own record lists doubts.", "r²SCAN": 8.14}, {"member": "Zn(OH₂) from atom 70, with 4 bonds to F and O", "note": "ZnF₂ leaves. Its own record lists doubts.", "r²SCAN": 7.8}]}, {"quantity": "the frozen removal energy, in eV", "methods_and_checks": ["In VASP, on few k-points. The energy to take the kicked atoms far away with every atom frozen, theirs and the slab's, as single points on the r²SCAN structure. The slab and the free atoms are each neutral, and each the lowest that a few starting spins led to. The other methods start from r²SCAN's electronic states, and only rVV10 has long-range dispersion. Nothing relaxes, so it's more than a desorption energy. It can't be measured."], "members": [{"member": "GaF from atom 91, with 4 bonds to F and O", "note": "Its own record lists doubts.", "r²SCAN": 9.74, "r²SCAN+rVV10": 10.05, "PBEsol": 9.36, "RPBE": 7.55, "HSE06": 9.68}, {"member": "H₂O from atom 82, with 1 bond to Zn", "note": "Its own record lists doubts.", "r²SCAN": 1.69, "r²SCAN+rVV10": 1.83, "PBEsol": 1.63, "RPBE": 1.0, "HSE06": 1.5}, {"member": "InF from atom 71, with 5 bonds to F and O", "note": "Its own record lists doubts.", "r²SCAN": 9.38, "r²SCAN+rVV10": 9.68, "PBEsol": 8.83, "RPBE": 7.12, "HSE06": 9.66}, {"member": "Zn(OH₂) from atom 70, with 4 bonds to F and O", "note": "Its own record lists doubts.", "r²SCAN": 10.57, "r²SCAN+rVV10": 10.9, "PBEsol": 9.79, "RPBE": 8.12, "HSE06": 10.96}], "agreement": {"margin": 0.1, "all methods": {"on_each_member's_sign": {"agree": 4, "disagree": 0}, "on_each_pair's_order": {"agree": 5, "disagree": 0, "too_close_to_tell": 1}}, "r²SCAN+rVV10 against r²SCAN": {"on_each_member's_sign": {"agree": 4, "disagree": 0}, "on_each_pair's_order": {"agree": 6, "disagree": 0}, "mean_difference": 0.27, "mean_absolute_difference_as_percent_of_the_mean_size": 3.4, "mean_absolute_difference_in_changes_between_members_as_percent_of_their_mean_size": 2.1}, "PBEsol against r²SCAN": {"on_each_member's_sign": {"agree": 4, "disagree": 0}, "on_each_pair's_order": {"agree": 6, "disagree": 0}, "mean_difference": -0.443, "mean_absolute_difference_as_percent_of_the_mean_size": 5.6, "mean_absolute_difference_in_changes_between_members_as_percent_of_their_mean_size": 8.6}, "RPBE against r²SCAN": {"on_each_member's_sign": {"agree": 4, "disagree": 0}, "on_each_pair's_order": {"agree": 6, "disagree": 0}, "mean_difference": -1.9, "mean_absolute_difference_as_percent_of_the_mean_size": 24.2, "mean_absolute_difference_in_changes_between_members_as_percent_of_their_mean_size": 19.8}, "HSE06 against r²SCAN": {"on_each_member's_sign": {"agree": 4, "disagree": 0}, "on_each_pair's_order": {"agree": 5, "disagree": 0, "too_close_to_tell": 1}, "mean_difference": 0.105, "mean_absolute_difference_as_percent_of_the_mean_size": 2.9, "mean_absolute_difference_in_changes_between_members_as_percent_of_their_mean_size": 7.7}}}]}